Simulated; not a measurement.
{"formula": "K2CoWO2(PO4)2", "space_group": "P4_12_12", "property": "band gap and magnetic moments under pressure", "method": {"name": "r²SCAN+U (U = 2.3 eV on Co and 3 eV on W), from cells of slightly less and more volume with the shape and atoms relaxed, at 0 K", "program": "dft", "known_error": "In our tests of r²SCAN on nine mostly stiff crystals without moments, the gap's dE/d ln V was on average 1.0 eV from the measured one and its dE/dP 7 meV per GPa, though a soft crystal's error per GPa can be many times that, and those tests say nothing of a magnet's slopes."}, "notes": ["The slopes leave out spin–orbit coupling, which can change them.", "The remaining notes are on the crystal's structure and ground state.", "In our tests on oxides, the gap in r²SCAN with a U missed measured ones by 0.5 eV on average, and was about as often too wide as too narrow.", "With spin–orbit coupling a gap in r²SCAN+U is usually too narrow, so it needn't be nearer the real one than the gap without.", "r²SCAN+U can choose the wrong magnetic order, or give one to a crystal that really has none."], "caution": "The crystal's structure or ground state is in some doubt; see the notes after the results.", "structure": {"cell": {"a": 9.219, "c": 10.757}, "sites": [["K", "8b", -0.0019, 0.2862, 0.2095], ["Co", "4a", 0.8635, 0.8635, 0], ["W", "4a", 0.3884, 0.3884, 0], ["P", "8b", 0.1708, 0.6763, 0.0038], ["O", "8b", 0.0021, 0.0446, 0.6312], ["O", "8b", 0.0085, 0.682, 0.9838], ["O", "8b", 0.0143, 0.2817, 0.7772], ["O", "8b", 0.2199, 0.7583, 0.1224], ["O", "8b", 0.2386, 0.2452, 0.6437]], "relaxed_in": "r²SCAN+U (U = 2.3 eV on Co and 3 eV on W)", "starting_structure": "a calculated one from the Materials Project"}, "values": {"gap_slope_with_pressure_meV_per_GPa": -20.9, "gap_slope_with_log_volume_eV": 1.62, "least_direct_gap_slope_with_log_volume_eV": 1.79, "log_moment_slope_with_log_volume": 0.0, "hydrostatic_bulk_modulus_GPa": 77.3}, "ground_state": {"method": "r²SCAN+U", "program": "dft", "energy_above_hull_meV_per_atom": 0, "band_gap_eV": 2.98, "band_gap_with_spin_orbit_eV": 2.86, "magnetic_order": "antiferromagnetic", "kind_of_order_is_decided_in_this_method": false}, "notes_on_the_results": {"notes": ["With 2% less and more volume (steps of 0.02 in ln V), and the shape and atoms relaxed, in the same magnetic order, the pressure changes by +1.62 and −1.48 GPa, which is a bulk modulus of 77.3 GPa. Each 1% of volume changes a by 0.37% and c by 0.27%.", "The r²SCAN+U gap changes by −30 meV when squeezed and by +35 meV when stretched, so dE/d ln V is 1.62 eV and dE/dP is −20.9 meV per GPa.", "The least direct gap changes by −33 meV when squeezed and by +38 meV when stretched, so its dE/d ln V is 1.79 eV and its dE/dP is −23.1 meV per GPa.", "The integral of the spin density's size, which is 0.19 μB per atom, changes by 0.00% when squeezed and by 0.00% when stretched, so d ln m/d ln V is 0.00.", "The remaining notes are on the crystal's structure and ground state.", "The magnetic order is undecided, since the lowest states are too close to rank with confidence.", "The ground state's band edges weren't searched for again with spin–orbit coupling, so its gap with that may be too wide."]}, "run_times": {"this_property": ["r²SCAN+U relaxation in a fixed cell, 6 runs (64 atoms, 54 k-points, spin-polarised): from 5.3 min (4 steps) to 17 min (7 steps) on 16 vCPUs, summing to 67 min.", "r²SCAN+U single point with band energies, 3 runs (64 atoms, 54 k-points, spin-polarised): from 3.6 min to 4.1 min (both of those: bands at 23 k-points) on 16 vCPUs (Intel Xeon), summing to 11 min.", "Together these used 21 vCPU-hours."]}}